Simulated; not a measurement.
{"formula": "Mg2Ir2B", "space_group": "Cmmm", "property": "relaxed structure and formation energy", "method": {"name": "r²SCAN", "program": "our DFT code", "known_error": "On alloys and other crystals with few anions or none in our tests, it missed measured formation enthalpies by 0.05 eV per atom and volumes by 1.5% on average. Its competing phases and elements may have used any of our builds. Put on one zero, their energies agreed within 0.13 meV per atom in nine of ten, but about one magnetic run in fifty ended in another state."}, "notes": ["A learned potential took the relaxation's first steps, and DFT finished it. No distortion of lower symmetry was looked for, except any that an order of spins or orbitals brings, so the crystal may be unstable against one.", "The values with spin–orbit coupling rest on a further run, with no atom moved. All the others leave it out. In our tests on six compounds, our DFT code and VASP differed by 0.01 eV per atom on average in the coupling's effect on the formation energy.", "The hull is built from a list of measured and predicted phases of these elements, in the same method. Most of those were relaxed by a learned potential and then loosely by DFT, which in a few left the potential's cell as it was.", "In our tests the cohesive energies of 22 transition metals missed by 0.4 eV per atom on average, and a compound carries its elements' errors in proportion.", "The states at the Fermi level are averaged over about 0.1 eV.", "The formation energy is relative to hcp Mg, fcc Ir and α-rhombohedral B."], "caution": "Some of these results are doubtful; see the notes after them.", "structure": {"cell": {"a": 5.777, "b": 8.335, "c": 2.971}, "sites": [["Mg", "4i", 0, 0.2871, 0], ["Ir", "4h", 0.2444, 0, 0.5], ["B", "2a", 0, 0, 0]], "relaxed_in": "r²SCAN", "before_relaxation": {"source": "a calculated one from the Open Quantum Materials Database", "space_group": "Pbam", "cell": {"a": 5.795, "b": 8.4, "c": 2.991}, "sites": [["Mg", "4g", 0.0169, 0.2851, 0], ["Ir", "4h", 0.2458, 0.0073, 0.5], ["B", "2a", 0, 0, 0]]}}, "values": {"formation_energy_eV_per_atom": -0.525, "energy_above_hull_meV_per_atom": 44, "cohesive_energy_eV_per_atom": 5.3, "band_gap_eV": 0.0, "states_at_fermi_level_per_eV_per_atom": 0.15, "unenhanced_sommerfeld_coefficient_mJ_per_K2_per_mol_of_atoms": 0.36, "density_g_per_cm3": 10.3, "volume_Å3_per_atom": 14.31, "magnetic_order": "none", "formation_energy_with_spin_orbit_eV_per_atom": -0.504, "band_gap_with_spin_orbit_eV": 0.0, "states_at_fermi_level_with_spin_orbit_per_eV_per_atom": 0.17, "dimensions_of_bonding": 3, "is_polar": false, "nearest_neighbours_Å": {"Ir–B": 2.05, "Mg–B": 2.39}, "neighbours": {"Mg": "1 B at 2.39 Å, 4 Ir at 2.75 Å and 4 Mg (2 at 2.95 and 2 at 2.97 Å)", "Ir": "2 B at 2.05 Å (93° apart), 4 Mg at 2.75 Å and 4 Ir (1 at 2.82, 1 at 2.95 and 2 at 2.97 Å)", "B": "4 Ir at 2.05 Å and 2 Mg at 2.39 Å [BIr₄Mg₂ octahedron]"}, "lowest_mixture_of_other_formulas": [{"formula": "Mg5Ir8B4", "space_group": "Cmmm", "share_of_atoms": 0.544, "formation_energy_eV_per_atom": -0.523, "structure_is_by_analogy": true}, {"formula": "Mg8Ir4B", "space_group": "Fd-3m", "share_of_atoms": 0.312, "formation_energy_eV_per_atom": -0.419, "structure_is_by_analogy": true}, {"formula": "MgIrB", "space_group": "P6_222", "share_of_atoms": 0.144, "formation_energy_eV_per_atom": -0.501, "structure_is_from": "the Materials Project"}], "energy_above_that_mixture_meV_per_atom": -37}, "notes_on_the_results": {"notes": ["In a separate calculation of its elastic constants at 0 K, a strain lowered the structure's energy, so it came out mechanically unstable. These values are for it undistorted.", "The crystal's relaxation began in space group Pbam with 10 atoms in the primitive cell, and ended within 0.03 Å of the higher symmetry of space group Cmmm.", "The crystal lies 44 meV per atom above another structure of this formula, one built by analogy with a form of Mg₂Ir₂Ge, in space group Immm. That structure has a formation energy of −0.568 eV per atom and 14.5 Å³ per atom, and is listed with 5 atoms in its primitive cell. On its own mesh of k-points, that structure's gap is zero in r²SCAN.", "No lower state came from starting with parallel spins."]}, "run_times": {"relaxation_and_ground_state": ["The learned potential PET-MAD, first guess at the structure, which DFT may not use (10 atoms): 11 s on 4 vCPUs (Intel Xeon).", "Our DFT code, r²SCAN single point, 9 runs: from 5 s (5 atoms, 432 k-points, light settings) to 12 s (10 atoms, 216 k-points, spin-polarised, light settings) on 4 vCPUs (AMD EPYC), summing to 79 s.", "Our DFT code, r²SCAN relaxation, 2 runs (10 atoms): 10 s (270 k-points, 7 steps) and 11 s (576 k-points, 3 steps) on 16 vCPUs (AMD EPYC).", "Our DFT code, r²SCAN relaxation (5 atoms, 540 k-points, 3 steps): 12 s on 4 vCPUs (AMD EPYC).", "Our DFT code, r²SCAN single point with band energies (5 atoms, 600 k-points, bands at 478 k-points): 12 s on 4 vCPUs (AMD EPYC).", "Our DFT code, r²SCAN single point with density of states (5 atoms, 250 k-points, 2,000-point k-mesh for the density of states): 11 s on 4 vCPUs (AMD EPYC).", "Our DFT code, r²SCAN+SOC single point with density of states (5 atoms, 250 k-points, 2,000-point k-mesh for the density of states): 13 s on 16 vCPUs (AMD EPYC).", "Together these used 17 vCPU-minutes."]}}